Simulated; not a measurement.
{"formula": "SrBiGaO5", "space_group": "C2/c", "property": "orbital make-up of the electronic states", "method": {"name": "r²SCAN, with Löwdin's projections of the states", "program": "our DFT code", "known_error": "In our tests on 61 crystals, our DFT code and VASP agreed within 0.05 eV on a centre and 1 point on a share nine times in ten, but another choice of orbitals often changes a share by 10 to 60% of itself, and typically moves a centre by 0.1 eV, or by 0.3 for an early metal's d and 0.7 for a metal's p."}, "notes": ["Our DFT code projects the states on free atoms' orbitals, made orthogonal by Löwdin's method, and our own script averages over energy, so counts and shares are approximate.", "A shell's centre is the mean energy of the middle 80% of its filled states, over all its element's atoms, and its marks are the means around their 10% and 90% points. Its count includes its share of the bonds, so a formally empty shell has one too.", "What a shell has below the lowest energy that is counted, as in the 2s bands of N, O and F, is left out, so its count can be short.", "Energies are from the valence-band top, and states are counted down to −12 eV, or −17 for Bi 6s and Ga 4s. A shell may have gaps between its marks, so its centre is a mean and needn't be a level. Weight in a distant band can pull a mark far out, and the centre too.", "The shares of the highest filled and the lowest empty state are means over any states that are degenerate with them. Those within 0.3 eV can differ, since a flatter band nearby can outweigh that state.", "The rest of the states lies in shells that aren't named, such as most elements' outer s, or in no orbital, as between the atoms. Most metals' empty p shells aren't projected on, so their neighbours' counts and shares take in part of that weight.", "The empty d shell of Sr is projected on for the shares, and not for the counts.", "The d shell of Sr is wide enough to take in part of the neighbours' states, so its weight in the filled states can be too high.", "These states are calculated without spin–orbit coupling, which would split Bi 6p.", "The remaining notes are on the crystal's structure and ground state.", "The gap in r²SCAN is typically 20 to 30% too narrow, by our tests."], "values": {"filled_shells": {"Bi 6s": {"electrons_per_atom": 1.0, "centre_eV": -8.49, "lower_mark_eV": -10.1, "upper_mark_eV": -6.3}, "Bi 6p": {"electrons_per_atom": 1.1, "centre_eV": -3.7, "lower_mark_eV": -5.2, "upper_mark_eV": -2.0}, "Ga 4s": {"electrons_per_atom": 0.5, "centre_eV": -5.23, "lower_mark_eV": -12.7, "upper_mark_eV": -3.2}, "Ga 4p": {"electrons_per_atom": 0.8, "centre_eV": -2.62, "lower_mark_eV": -4.1, "upper_mark_eV": -1.3}, "O 2p": {"electrons_per_atom": 5.0, "centre_eV": -1.55, "lower_mark_eV": -4.3, "upper_mark_eV": -0.3}}, "shares_within_0.3_eV_of_the_valence_band_top_percent": {"O 2p": 96, "Sr 4d": 1, "the rest": 2}, "shares_within_0.3_eV_of_the_conduction_band_bottom_percent": {"O 2p": 49, "Bi 6s": 22, "Ga 4s": 5, "Ga 4p": 1, "the rest": 22}, "shares_of_the_highest_filled_state_percent": {"O 2p": 98, "Sr 4d": 1, "the rest": 1}, "shares_of_the_lowest_empty_state_percent": {"O 2p": 46, "Bi 6s": 21, "Ga 4s": 6, "the rest": 27}}, "structure": {"cell": {"a": 7.015, "b": 9.51, "c": 7.6, "beta": 114.2}, "sites": [["Sr", "4e", 0, 0.3388, 0.25], ["Bi", "4a", 0, 0, 0], ["Ga", "4e", 0, 0.6887, 0.25], ["O", "4e", 0, 0.083, 0.25], ["O", "8f", 0.1067, 0.2041, 0.6089], ["O", "8f", 0.1869, 0.4383, 0.9207]], "relaxed_in": "r²SCAN", "starting_structure": "a calculated one from the Alexandria database"}, "ground_state": {"method": "r²SCAN", "program": "our DFT code", "energy_above_hull_meV_per_atom": 10, "magnetic_order": "none"}, "run_times": {"this_property": ["Our DFT code, r²SCAN single point with density of states, 2 runs (16 atoms, 100 k-points, 968-point k-mesh for the density of states): 29 to 34 s each on 16 vCPUs (AMD EPYC).", "Of these, the runs added for the analysis of the shells (methods run: r²SCAN) used 7.7 vCPU-minutes.", "Of these, the runs added for the analysis of the band edges (methods run: r²SCAN) used 9.1 vCPU-minutes.", "A calculation may also rest on runs that weren't added for it."]}}